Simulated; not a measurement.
{"formula": "WB2", "space_group": "P6_3/mmc", "property": "the elastic constants, and the bulk, shear and Young's moduli", "method": {"name": "small strains, starting from the crystal as relaxed in PBEsol", "program": "our DFT code", "run_in": "PBEsol", "as_run": ["Our DFT code strained the relaxed crystal, in PBEsol."], "in_general": "The cell is strained slightly along each independent direction, its atoms are relaxed, and the elastic constants are read from the stresses, in the ground state's own method and magnetic order. The moduli are Hill's means for a dense polycrystal at 0 K. They say how a perfect crystal gives at first, and nothing of when it yields or breaks. Our DFT code, VASP or ABINIT gives the forces and stresses, and our own scripts fit the constants to them. Outside our DFT code they also relax the atoms, and they correct VASP's stress for its cutoff.", "caveats": ["This compound was long called W₂B₅, but is now known to be W₂B₄."]}, "notes": ["Our DFT code strained the relaxed crystal, in PBEsol."], "values": {"bulk_modulus_in_GPa": 338, "shear_modulus_in_GPa": 235, "Young's_modulus_in_GPa": 573}, "structure": {"cell": {"a": 3, "c": 13.947}, "sites": [["W", "4f", "1/3", "2/3", 0.6354], ["B", "2b", 0, 0, 0.25], ["B", "2c", "1/3", "2/3", 0.25], ["B", "4f", "1/3", "2/3", 0.0233]], "relaxed_in": "PBEsol", "starting_structure": "a calculated one from the Materials Project"}, "notes_on_the_results": {"notes": ["Elastic constants in GPa (atoms relaxed under strains of about 2%, x along a and y in the plane of a and b): C₁₁ = 616, C₁₂ = 156, C₁₃ = 199, C₃₃ = 719, C₄₄ = 241.", "A polycrystal, by Hill's mean: bulk modulus 338 GPa, shear modulus 235 GPa, Young's modulus 573 GPa, Poisson's ratio 0.22."]}, "run_times": {"this_calculation": ["Our DFT code, PBEsol relaxation in a fixed cell for the elastic constants, 4 runs (12 atoms, 2,645 k-points, 4 steps): 7 to 77 s each on 16 vCPUs, summing to 2.0 min."]}}